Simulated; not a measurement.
{"formula": "Au2InGaO6", "space_group": "C2/c", "property": "lattice thermal conductivity", "of": {"temperature_K": 600}, "method": {"name": "the phonons' Boltzmann equation with three-phonon, four-phonon and isotope scattering, and wave-like tunnelling between branches, on forces from r²SCAN", "program": "The DFT code, phono3py 4.13 and FourPhonon 1.3, with our own scripts for the force constants", "known_error": "In our tests near 300 K, some in PBEsol, crystals that were too anharmonic for this method or had imaginary modes came out at 0.3 to 4 times the measured value."}, "notes": ["The crystal is taken as perfectly ordered, and any mixing of its elements on one kind of site, as in a solid solution, would usually lower the conductivity, and greatly if their masses differ widely.", "An element's sites are numbered in the order in which the structure lists them.", "Wavevectors q are in the reciprocal axes of the conventional cell.", "The values leave out spin–orbit coupling.", "The remaining notes are on the crystal's structure and ground state.", "The gap of an oxide of Zn, Cd, In or tetravalent Sn in r²SCAN is often half the real one."], "caution": "Some of these results are doubtful; see the notes after them.", "values": {"conductivity_W_per_m_K": null}, "structure": {"cell": {"a": 11.947, "b": 7.263, "c": 5.69, "beta": 105.08}, "sites": [["Au", "8f", 0.2474, 0.1362, 0.2535], ["In", "4e", 0, 0.8486, 0.25], ["Ga", "4e", 0, 0.3897, 0.25], ["O", "8f", 0.0779, 0.1868, 0.1329], ["O", "8f", 0.0845, 0.4175, 0.6203], ["O", "8f", 0.1807, 0.1146, 0.7338]], "relaxed_in": "r²SCAN", "starting_structure": "a calculated one from the Alexandria database"}, "ground_state": {"method": "r²SCAN", "program": "dft", "energy_above_hull_meV_per_atom": 69, "magnetic_order": "none"}, "notes_on_the_results": {"notes": ["The conductivity isn't settled, since at 600 K the calculated widths of its phonons are on average 8.7% of their frequencies, and we trust this perturbation theory only up to 8%. The fitted force constants give no imaginary phonon.", "The solution itself came to 1.95 W/(m K), as a mean over directions. That and the figures below may be far off, and count as no values. In our tests, crystals that were too anharmonic mostly came out at 0.4 to 0.9 times their measured conductivities, but CuI at 4 times. The force constants were fitted to the forces in 70 randomly displaced supercells, with Born charges found by perturbation theory with r²SCAN.", "By direction, the solution came to 2.24 W/(m K) along a, 2.23 along b and 1.24 along c, and its principal values are 1.23, 2.23 and 2.37. The lowest lies 5° from c.", "The heat capacity is 3.22 MJ/(m³ K). In displacements as large as classical thermal motion's, the cubic forces are 18% of the harmonic ones. The strongest bonds set that figure, which says little of a loosely held atom. Over all the modes, most of which carry little heat, the phonons' widths are on average 8.7% of their frequencies. Four-phonon collisions make 30% of the scattering of those that carry the heat.", "Half of the heat is carried by phonons below 65 cm⁻¹, and nine tenths below 232, in a spectrum that reaches 767. Half is carried by free paths of over 4.2 nm, in modes that hold 1.1% of the heat capacity. Half is carried by phonons that are faster than 2.6 km/s, and half by those that live longer than 1.7 ps. These medians follow whichever modes still carry the heat, so more scattering can raise them.", "By frequency, in steps of 100 cm⁻¹ from zero, the shares of the heat are 66, 22, 4, 2, 1 and 3%, with 2% above 600. By branch, counted from the lowest at each wavevector, the first 6 carry 21, 22, 12, 2, 4 and 3%, and the other 54 together 36%.", "These are the 8 modes with the largest shares of the heat on this mesh of 378 wavevectors, each with its number of equivalent wavevectors, its frequency, speed and lifetime, and their joint share: branch 2 at q = (0, 0, 1/9), ×2, 17 cm⁻¹, 3.7 km/s, 27 ps, 4.1%; branch 1 at q = (0, 0, 1/9), ×2, 13 cm⁻¹, 2.6 km/s, 46 ps, 3.5%; branch 2 at q = (0, 1/7, 0), ×2, 22 cm⁻¹, 3.3 km/s, 30 ps, 3.5%; branch 3 at q = (1/3, 0, 0), ×2, 65 cm⁻¹, 6.3 km/s, 5.2 ps, 3.3%; branch 2 at q = (1/3, 0, 0), ×2, 30 cm⁻¹, 2.9 km/s, 12 ps, 1.6%; branch 1 at q = (1/3, 1/7, 0), ×4, 23 cm⁻¹, 2.2 km/s, 13 ps, 1.6%; branch 3 at q = (0, 0, 1/9), ×2, 29 cm⁻¹, 4.2 km/s, 7.8 ps, 1.5%; branch 3 at q = (0, 1/7, 1/9), ×4, 43 cm⁻¹, 4.6 km/s, 3.4 ps, 1.5%. The modes nearest Γ also stand for the longer waves that the mesh misses, so their shares, and those of the lowest frequencies, depend on the mesh. The four-phonon rates are sampled at random, so the lifetime and share of a mode that is scattered mostly that way can be far off.", "It would be 39% higher without four-phonon scattering, the same with one isotope of each element, and the same by relaxation times, which treat every collision as resisting the flow. Tunnelling between modes gives 34% of it, or 0.66 W/(m K), which is left out of the shares of the heat above. Our own correction for the longest sound waves, which phono3py's mesh samples poorly, gives 8% of the conductivity. In grains of 100 nm, whose walls scatter every phonon, it is 1.76 W/(m K), or 90% as much. That includes 0.66 W/(m K) of tunnelling, which was calculated again with the walls' scattering added to the modes' widths. Of the heat in those grains, tunnelling aside, half is carried below 79 cm⁻¹ and nine tenths below 305, and the lowest three branches carry 48%. With tunnelling, the conductivity within such a grain is 2.00 W/(m K) along a, 2.08 along b and 1.13 along c. Tunnelling isn't calculated again for the mean values without four-phonon scattering and with one isotope of each element, but is held at 0.66 W/(m K).", "By the fitted force constants, the lowest optical mode at Γ is 72 cm⁻¹, moving the atoms mostly along b, with 77% of its kinetic energy on In and 19% on Au; and the lowest mode of the waves that double the cell, at the zone-boundary point q = (1, 0, 0), is 42 cm⁻¹, moving the atoms mostly along b, with 70% of its kinetic energy on Au and 29% on O (16% on O1 and 10% on O3). A mode can be low because its atoms are heavy, so these shares needn't show which atom is held most loosely.", "At 600 K its phonons are strongly damped. Heat then also shifts their frequencies, which is left out, and can change the value by a third or more.", "A separate calculation of its harmonic spectrum, by frozen waves, found no imaginary mode at its own wavevectors."]}, "run_times": {"this_property": ["Drawing of randomly displaced supercells: 2 s on 4 vCPUs (AMD EPYC).", "r²SCAN single point, 74 runs: from 12 s (60 atoms, 2×2×2 k-mesh) to 70 s (100 atoms, 16 k-points) on 16 vCPUs (Intel Xeon), summing to 37 min.", "r²SCAN DFPT permittivity and Born charges with their ground state (20 atoms, 105 k-points, further k-points of its own for the field's response): 6.8 min on 16 vCPUs (Intel Xeon).", "phono3py and FourPhonon, phonon Boltzmann transport with three-phonon scattering and randomly sampled four-phonon processes, after a fit of force constants to given forces (20 atoms, 378 three-phonon q-points): 5.2 min on 16 vCPUs (AMD EPYC).", "Together these used 13 vCPU-hours."]}}